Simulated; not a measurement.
{"formula": "Na2Cu2TiSe4", "space_group": "C2/m", "property": "Bader charges", "method": {"name": "r²SCAN, with Bader's analysis of the density", "program": "our DFT code", "known_error": "In our tests on over 100 crystals, our DFT code's and VASP's mean charges of an element differed by 0.01 e in the median, and by about 0.3 e at most, in perchlorates, where our DFT code's match a calculation with all the electrons."}, "notes": ["Sites are numbered by element in the order of the structure's list, and are given only where an element's atoms differ by 0.05 e or more.", "A Bader charge is not an oxidation state: in a salt it's usually smaller, and in an alloy it also counts how the atoms share the space.", "Our own script averages the atoms' charges, and gives any maximum of the density on a bond between two like atoms of a non-metal or metalloid to those atoms.", "Electrons between the atoms, as in an electride, count as an atom's unless the density has a maximum there."], "caution": "The crystal's structure or ground state is in some doubt; see the notes after the results.", "values": {"mean_charges_e": {"Na": 0.87, "Cu": 0.35, "Ti": 1.72, "Se": -1.04}, "charges_of_unlike_sites_e": {"Se1": -0.97, "Se2": -1.1}, "mean_basin_volumes_Å3": {"Na": 9.7, "Cu": 13.2, "Ti": 10.2, "Se": 30.9}}, "structure": {"cell": {"a": 14.107, "b": 3.771, "c": 7.279, "beta": 112.09}, "sites": [["Na", "4i", 0.1349, 0, 0.5662], ["Cu", "4i", 0.3163, 0, 0.015], ["Ti", "2a", 0, 0, 0], ["Se", "4i", 0.1991, 0, 0.2036], ["Se", "4i", 0.49, 0, 0.2418]], "relaxed_in": "r²SCAN", "starting_structure": "a calculated one, made by putting other elements into a structure from the Materials Project or the Crystallography Open Database and relaxing it with the learned potential PET-OMat"}, "ground_state": {"method": "r²SCAN", "program": "our DFT code", "energy_above_hull_meV_per_atom": 42, "magnetic_order": "ferromagnetic", "kind_of_order_is_decided_in_this_method": false}, "notes_on_the_results": {"notes": ["The remaining notes are on the crystal's structure and ground state.", "The crystal lies 42 meV per atom above another structure of this formula, one from our own calculations in space group Pm.", "The magnetic order is undecided, since the lowest states are too close to rank with confidence. DFT often gives a metal weak moments that the real one lacks, so this one's may not be real."]}, "run_times": {"this_property": ["Our DFT code, r²SCAN single point with Bader charges (9 atoms, 648 k-points, spin-polarised): 2.2 min on 16 vCPUs (Intel Xeon)."]}}